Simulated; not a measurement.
{"formula": "Ag2CuAsO4", "space_group": "P1", "property": "large polarons", "method": {"name": "r²SCAN, by Fröhlich's model and Feynman's solution of it, from the band masses, the Born charges and the vibrations at Γ", "program": "dft", "known_error": "In our tests on six simple semiconductors and halides, the electrons' coupling lay within 20% of the value that follows from measurements in five (listed by Devreese, arXiv:cond-mat/0004497) and was half of it in CuCl (whose measured phonon we took from memory), and holes, edges of d or f bands and compounds of Pb, Bi or Po weren't tested."}, "notes": ["Spin–orbit coupling is left out. Where an edge is made of the levels of As, other than s levels, it can change that carrier's mass severalfold, and the other values change with the mass.", "Masses are in electron masses, at the polar phonons' energy from each band edge, and α is the Fröhlich coupling. The model leaves out short-range forces, which can trap a carrier whatever its α.", "Here k is in the reciprocal vectors of the cell that is given.", "The remaining notes are on the crystal's structure and ground state.", "r²SCAN binds monovalent Cu in oxides too weakly against divalent Cu and the metal, by about 0.1 eV for each Cu atom in our test against measurement. So it makes Cu₂O unstable against CuO and Cu, though the real one is stable.", "r²SCAN puts Cu's and Ag's filled d levels too high, so such a compound's gap is typically 0.8 to 1.5 eV too narrow, and can close."], "caution": "Some of these results are doubtful; see the notes after them.", "structure": {"cell": {"a": 4.998, "b": 5.058, "c": 5.294, "alpha": 63.7, "beta": 64.95, "gamma": 85.22}, "sites": [["Ag", "1a", 0, 0, 0], ["Ag", "1a", 0.1661, 0.7502, 0.5344], ["Cu", "1a", 0.3814, 0.6061, 0.9755], ["As", "1a", 0.7407, 0.3126, 0.4837], ["O", "1a", 0.0924, 0.2628, 0.2618], ["O", "1a", 0.5272, 0.9908, 0.6308], ["O", "1a", 0.6147, 0.5976, 0.2576], ["O", "1a", 0.753, 0.3794, 0.7667]], "relaxed_in": "r²SCAN", "starting_structure": "a calculated one from the Alexandria database"}, "values": {"electron_frohlich_coupling": 1.87, "electron_polaron_binding_meV": 59, "electron_polaron_mass_m_e": 1.5, "hole_frohlich_coupling": 2.96, "hole_polaron_binding_meV": 97, "hole_polaron_mass_m_e": 6.5, "mean_longitudinal_polar_phonon_meV": 32}, "ground_state": {"method": "r²SCAN", "program": "dft", "energy_above_hull_meV_per_atom": 71, "magnetic_order": "none"}, "notes_on_the_results": {"notes": ["ε∞ is 6.28 and ε₀ is 11.5, and 1/ε∞ − 1/ε₀, as a mean over directions, is 0.0722. The longitudinal polar modes that screen most lie between 11 and 97 meV. One mean stands for them only roughly.", "Electrons, at Γ: the conductivity mass is 0.99, and α uses ⟨√m⟩² = 1.3. Summed over the polar modes, α is 1.87, and with a mean phonon of 31 meV the length √(ħ/2mω) is 9.7 Å. The polaron is bound by 59.2 meV, and its mass is 1.5. With the band's anisotropy, the coupling adds to the polaron's mass, to first order, as α = 2.30 would in a round band. By direction and band, the masses run from about 0.52 to 4.2 or more, so one mass stands for them only roughly.", "Holes, at a point near k = (0.53, −0.32, 0.17): the conductivity mass is 3.3, and α uses ⟨√m⟩² = 3.3. Summed over the polar modes, α is 2.96, and with a mean phonon of 31 meV the length √(ħ/2mω) is 6.0 Å. The polaron is bound by 96.9 meV, and its mass is 6.5. With the band's anisotropy, the coupling adds to the polaron's mass, to first order, as α = 3.28 would in a round band. By direction and band, the masses run from about 1.8 to 8.8 or more, so one mass stands for them only roughly.", "Each band within 0.12 eV of an edge is calculated out to 0.4 Å⁻¹ from it, and interpolated smoothly between the calculated directions. The conductivity mass is from the carriers' mean squared speed in those bands, by Boltzmann's weights. Their kT is set to two fifths of the phonons' energy, so that a parabolic band's current would be carried at that energy.", "For the coupling and the range of masses, a band is taken as a parabola in each direction, which understates α and the polaron's mass where it flattens further out. Where it doesn't reach the phonons' energy, the parabola is fitted where it comes nearest to that, and is rough. In the coupling, a split-off band counts by its Boltzmann factor at 300 K, or is left out if it's over 0.04 eV away and flat in some direction. A polaron's mass is the conductivity mass times the factor that Feynman's whole solution gives for the ellipsoid that best fits its band.", "With so narrow a calculated gap, ε∞ and a light band's mass can be far off, and the polarons' values with them."]}, "run_times": {"this_property": ["r²SCAN DFPT Γ-point phonons, permittivity and Born charges with their ground state (8 atoms, 216 k-points, further k-points of its own for the field's response): 1.9 min on 16 vCPUs (AMD EPYC).", "r²SCAN single point with band energies, 2 runs (8 atoms, 216 k-points): 13 s (bands at 393 k-points) and 17 s (bands at 189 k-points) on 16 vCPUs (AMD EPYC).", "r²SCAN single point with band energies (8 atoms, 216 k-points, bands at 1 k-point): 20 s on 4 vCPUs (AMD EPYC).", "Together these used 40 vCPU-minutes."]}}